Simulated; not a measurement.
{"formula": "Na6Pb3P4S16", "space_group": "R3m", "property": "surface energy and band edges", "of": {"face": "(2 1 -3 1)", "terminations": ["S, with PbS2 at 1.15 Å, half a plane of S at 1.38 Å, NaS at 1.56 Å, P at 1.76 Å and S at 1.95 Å beneath it as cut", "S, with half a plane of S at 0.45 Å, P at 1.38 Å, Pb at 1.55 Å and S at 1.97 Å beneath it as cut"]}, "method": {"name": "r²SCAN on a slab", "program": "dft"}, "notes": ["The cut isn't flat, but goes round some atoms.", "The cut breaks 9.2 Na–S (2.81 to 3.21 Å) and 3.9 Pb–S (2.87 to 3.24 Å) bonds per nm², for the two new faces together.", "The slab's two sides differ, so its energy and stress are their means, and any pair of numbers is in the order of the terminations.", "The slab is bare and stoichiometric. A learned potential (PET-OMat) chose its cut.", "The values leave out spin–orbit coupling.", "The remaining notes are on the crystal's structure and ground state.", "The gap in r²SCAN is typically 20 to 30% too narrow, by our tests.", "With spin–orbit coupling a gap in r²SCAN is usually too narrow, so it needn't be nearer the real one than the gap without."], "caution": "Some of these results are doubtful; see the notes after them.", "structure": {"cell": {"a": 19.495, "c": 6.202}, "sites": [["Na", "18c", 0.0207, 0.2365, 0], ["Pb", "9b", 0.2448, 0.7552, 0.1314], ["P", "3a", 0, 0, 0.7834], ["P", "9b", 0.1581, 0.8419, 0.4397], ["S", "3a", 0, 0, 0.4536], ["S", "9b", 0.0991, 0.9009, 0.3648], ["S", "9b", 0.169, 0.831, 0.7642], ["S", "9b", 0.2755, 0.7245, 0.5563], ["S", "18c", 0.0973, 0.3661, 0.3007]], "relaxed_in": "r²SCAN", "starting_structure": "a measured one from the Crystallography Open Database", "slab": {"atoms": 145, "thickness_A": 22.2, "surface_cell": {"a": 11.44, "b": 13.97, "gamma": 73.2}}}, "values": {"mean_surface_energy_J_per_m2": null, "ionisation_energy_eV": null, "electron_affinity_eV": null}, "ground_state": {"method": "r²SCAN", "program": "dft", "energy_above_hull_meV_per_atom": 0, "magnetic_order": "none"}, "notes_on_the_results": {"notes": ["As cut, the slab has an electric field inside, from a polar cut or from charge that passes between its sides, and it wasn't relaxed. Another termination of this face needn't have one. Such a field tilts a slab's levels, and makes its energy depend on its thickness. So its figures are unreliable, and none is given as a value."], "on_the_method": {"known_error": "None applies, since it gives no value."}}, "run_times": {"this_property": ["The learned potential PET-OMat, first guess at the structure, which DFT may not use (29 atoms): 10 s on 4 vCPUs (AMD EPYC).", "The learned potential PET-OMat, screening and relaxations of candidate slabs, 6 runs (at most 128 atoms): from 92 s (1 face) to 9.7 min (12 faces) on 16 vCPUs, summing to 25 min.", "r²SCAN single point, 25 runs: from 18 s (58 atoms, 12 k-points) to 13 min (174 atoms, 25 k-points, cell with vacuum) on 16 vCPUs (AMD EPYC), summing to 66 min.", "r²SCAN single point, 5 runs (29 atoms): from 27 s (20 k-points) to 59 s (40 k-points) on 4 vCPUs (AMD EPYC), summing to 3.1 min.", "r²SCAN relaxation in a fixed cell (87 atoms, 4 k-points, cell with vacuum, 14 steps): 3.1 min on 16 vCPUs (AMD EPYC).", "r²SCAN single point with band energies (29 atoms, 16 k-points, bands at 1 k-point): 18 s on 4 vCPUs (AMD EPYC).", "HSE06 single point with band energies (29 atoms, 16 k-points, bands at 1 k-point): 49 s on 32 vCPUs (AMD EPYC).", "Together these used 26 vCPU-hours.", "These runs were for 10 cuts of its faces together."]}}